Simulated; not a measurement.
{"formula": "VCoNi14", "space_group": "Amm2", "property": "magnetic ground state among collinear orders", "method": {"name": "r²SCAN", "program": "dft", "known_error": "On metals of V to Ni other than oxides and halides in our tests, it told rightly whether a magnet has a net moment or is an antiferromagnet in 82 of 96, made strong magnets' net moments 14% too large on average, and gave moments to 13 of 22 that have no magnetic order. Its competing phases and elements may have used any of our builds. Put on one zero, their energies agreed within 0.13 meV per atom in nine of ten, but about one magnetic run in fifty ended in another state."}, "notes": ["The moments are spins alone, and a site's is that within a sphere whose radius is about 0.4 of its atom's shortest bond.", "A label such as Ni1 counts that element's sites, in the structure's order.", "Moments that are too large can reverse the polarisation's sign, as they do in iron.", "r²SCAN puts the magnetic metals Cr, Fe and Co too low in energy beside many of their compounds, so one that has been made can seem unstable, most of all where that element is among its competing phases.", "In our tests r²SCAN made most magnetic metals' net moments too large, a few by over half. A weak moment can be several times too large, and even a large one may not be real."], "caution": "Some of these results are doubtful; see the notes after them.", "structure": {"cell": {"a": 8.087, "b": 4.925, "c": 8.562}, "sites": [["V", "2a", 0, 0, 0], ["Co", "2a", 0, 0, 0.5009], ["Ni", "2b", 0.5, 0, 0.1692], ["Ni", "2b", 0.5, 0, 0.669], ["Ni", "4c", 0.2485, 0, 0.3365], ["Ni", "4c", 0.2498, 0, 0.8358], ["Ni", "4d", 0, 0.249, 0.7503], ["Ni", "4e", 0.5, 0.2496, 0.9189], ["Ni", "8f", 0.2493, 0.249, 0.5856]], "relaxed_in": "r²SCAN", "starting_structure": "a calculated one from the Alexandria database"}, "values": {"magnetic_order": "ferrimagnetic", "kind_of_order_is_decided_in_this_method": true, "net_moment_μB_per_formula_unit": 9.21, "magnetisation_T": 0.63, "site_moments_μB": {"V": -0.98, "Co": 1.74, "Ni1": 0.73, "Ni2": 0.74, "Ni3": 0.86, "Ni4": 0.6, "Ni5": 0.48, "Ni6": 0.79, "Ni7": 0.65}, "spin_polarisation_at_fermi_level_percent": -68, "list_of_orders": [{"order": "the ground state's order (spins opposed in none of the Co–Ni3 pairs at 2.45 Å, all of the Co–V pairs at 2.46 Å and none of the Ni1–Ni6 pairs at 2.47 Å)", "energy_meV_per_magnetic_atom": 0}, {"order": "spins opposed in all of the Co–Ni3 pairs at 2.45 Å and none of the Ni1–Ni6 pairs at 2.47 Å (no moment on V)", "energy_meV_per_magnetic_atom": 33}, {"order": "spins opposed in none of the Co–Ni3 pairs at 2.45 Å, all of the Co–V pairs at 2.46 Å and half of the Ni1–Ni6 pairs at 2.47 Å (0.7 μB on V and 0.3 to 0.7 μB on Ni)", "energy_meV_per_magnetic_atom": 46}]}, "ground_state": {"method": "r²SCAN", "program": "dft", "energy_above_hull_meV_per_atom": 55}, "notes_on_the_results": {"notes": ["By their coarse meshes of k-points, the list's energies can be several meV off.", "The polarisation is averaged over about 0.1 eV, and is negative since it favours the minority spin.", "Spins are opposed in all of the Co–V pairs at 2.46 Å and in none of the Ni1–Ni2 pairs at 2.46 Å.", "This is the lowest state found from 63 collinear starts. The list's distances and energies, per magnetic atom, are from rougher runs with fewer k-points, on the structure relaxed from parallel spins. Some spins of a parallel start turned over by themselves, so there is no relaxed parallel state to compare with. The list leaves out further states, from +52 up. The atoms that count as magnetic here are all of the V, all of the Co and 6/7 of the Ni."]}}